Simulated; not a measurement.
{"formula": "K2ThF6", "space_group": "P-62m", "property": "infrared spectrum", "method": {"name": "r²SCAN, from the harmonic vibrations at Γ and the Born charges", "program": "dft", "known_error": "In our tests of r²SCAN on 200 measured infrared and Raman lines of 41 crystals, half of the frequencies were within 1.6% and nine in ten within 7%, soft ones worst, but no intensity was compared with a measurement."}, "notes": ["By symmetry, the optical modes are 2A1′ + 2E″, seen in Raman spectra alone; 3A2″, seen in infrared spectra alone; 6E′, seen in both Raman and infrared spectra; and A1″ + 2A2′, seen in neither.", "Only a few kinds of bond are examined in naming a mode's motion, so it may also stretch others.", "The lines are at their harmonic, transverse frequencies. Stability away from Γ wasn't calculated. Intensities are areas, averaged over directions and for a mole of the formula as it's written. A relative one has the largest as 100, and is null where symmetry forbids the line. Brackets give the direction of the field that is absorbed. Only the main shares of the kinetic energy are given.", "The values leave out spin–orbit coupling.", "The remaining notes are on the crystal's structure and ground state.", "The gap of a halide in r²SCAN is typically 25 to 35% too narrow, by our tests."], "caution": "Some of these results are doubtful; see the notes after them.", "structure": {"cell": {"a": 6.56, "c": 3.819}, "sites": [["K", "2c", "1/3", "2/3", 0], ["Th", "1b", 0, 0, 0.5], ["F", "3f", 0.2298, 0, 0], ["F", "3g", 0.6506, 0, 0.5]], "relaxed_in": "r²SCAN", "starting_structure": "a calculated one from the Materials Project"}, "values": {"infrared_active_lines": 9, "strongest_line_cm-1": 163, "its_intensity_km_per_mol": 605, "total_intensity_km_per_mol": 2118, "highest_polar_longitudinal_frequency_cm-1": 440, "lines": [{"frequency_cm-1": 68, "symmetry": "A1″", "relative_intensity": null, "raman_active": false, "kinetic_energy": "K 100%"}, {"frequency_cm-1": 82, "symmetry": "A2″ (∥ c)", "relative_intensity": 4, "raman_active": false, "kinetic_energy": "K 79%, Th 19%"}, {"frequency_cm-1": 131, "symmetry": "A2′", "relative_intensity": null, "raman_active": false, "kinetic_energy": "F 100%"}, {"frequency_cm-1": 146, "symmetry": "E′ (⊥ c)", "relative_intensity": 11, "raman_active": true, "kinetic_energy": "F 56%, K 44%"}, {"frequency_cm-1": 161, "symmetry": "E′ (⊥ c)", "relative_intensity": 21, "raman_active": true, "kinetic_energy": "K 83%"}, {"frequency_cm-1": 163, "symmetry": "A2″ (∥ c)", "relative_intensity": 100, "raman_active": false, "kinetic_energy": "F 74%, Th 24%", "motion": "stretches Th–F"}, {"frequency_cm-1": 183, "symmetry": "E″", "relative_intensity": null, "raman_active": true, "kinetic_energy": "F 100%"}, {"frequency_cm-1": 184, "symmetry": "E′ (⊥ c)", "relative_intensity": 2, "raman_active": true, "kinetic_energy": "K 51%, F 41%"}, {"frequency_cm-1": 264, "symmetry": "A2′", "relative_intensity": null, "raman_active": false, "kinetic_energy": "F 100%"}, {"frequency_cm-1": 274, "symmetry": "E″", "relative_intensity": null, "raman_active": true, "kinetic_energy": "F 100%", "motion": "stretches Th–F"}, {"frequency_cm-1": 276, "symmetry": "E′ (⊥ c)", "relative_intensity": 97, "raman_active": true, "kinetic_energy": "F 82%, Th 16%"}, {"frequency_cm-1": 279, "symmetry": "A2″ (∥ c)", "relative_intensity": 31, "raman_active": false, "kinetic_energy": "F 98%", "motion": "stretches Th–F"}, {"frequency_cm-1": 319, "symmetry": "E′ (⊥ c)", "relative_intensity": 0, "raman_active": true, "kinetic_energy": "F 100%", "motion": "stretches Th–F"}, {"frequency_cm-1": 335, "symmetry": "E′ (⊥ c)", "relative_intensity": 86, "raman_active": true, "kinetic_energy": "F 90%", "motion": "stretches Th–F"}, {"frequency_cm-1": 342, "symmetry": "A1′", "relative_intensity": null, "raman_active": true, "kinetic_energy": "F 100%", "motion": "stretches Th–F"}, {"frequency_cm-1": 446, "symmetry": "A1′", "relative_intensity": null, "raman_active": true, "kinetic_energy": "F 100%", "motion": "stretches Th–F"}]}, "ground_state": {"method": "r²SCAN", "program": "dft", "energy_above_hull_meV_per_atom": 0, "magnetic_order": "none"}, "notes_on_the_results": {"notes": ["The second strongest line, at 276 cm⁻¹, is 97% as strong as the strongest, so a small error could make them change places.", "The Born charges, as means over directions and each element's atoms, are 1.21 for K, 4.94 for Th and −1.23 for F. A line's dipole needn't follow from the mean Born charges, since their principal values run from −1.87 to −0.74 for F.", "The remaining notes are on the crystal's structure and ground state.", "Learned potentials relaxed some other structures of this formula and put them higher, and DFT didn't calculate them, so one may still be lower."]}, "run_times": {"this_property": ["r²SCAN DFPT Γ-point phonons, permittivity and Born charges with their ground state (9 atoms, 96 k-points, further k-points of its own for the field's response): 13 s on 16 vCPUs (AMD EPYC)."]}}